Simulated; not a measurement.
{"formula": "Ra2PbF6", "space_group": "Immm", "property": "relaxed structure and formation energy", "method": {"name": "r²SCAN", "program": "dft", "known_error": "On oxides and halides in our tests, it missed measured formation enthalpies by 0.07 eV per atom and volumes by 1% on average."}, "notes": ["A learned potential took the relaxation's first steps, and DFT finished it. No distortion of lower symmetry was looked for, except any that an order of spins or orbitals brings, so the crystal may be unstable against one.", "The values with spin–orbit coupling rest on a further run, with no atom moved. All the others leave it out. In our tests on four compounds of Pb, formation energies lay 0.12 eV per atom below measured enthalpies on average without the coupling, and 0.03 below with it.", "The hull is built from a list of measured and predicted phases of these elements, in the same method. Most of those were relaxed by a learned potential and then loosely by DFT, which in a few left the potential's cell as it was.", "Without spin–orbit coupling, which lowers free atoms of Tl, Pb, Bi and Po, the cohesive energy is too high.", "A label such as F1 counts that element's sites, in the structure's order.", "The formation energy is relative to bcc Ra, fcc Pb and F₂ molecules.", "Our list of phases has no other structure of this formula, so none was compared.", "Nearly all the compounds of Ra from which the hull is built are copies of like elements' compounds, so a missing competing phase is likelier than usual.", "Radium has no stable isotope, so this crystal is radioactive.", "Without spin–orbit coupling, the gap in r²SCAN of a halide of Tl or Pb is typically about 10% too narrow.", "With spin–orbit coupling a gap in r²SCAN is usually too narrow, so it needn't be nearer the real one than the gap without."], "values": {"formation_energy_eV_per_atom": -3.554, "energy_above_hull_meV_per_atom": 13, "cohesive_energy_eV_per_atom": 4.78, "band_gap_eV": 5.28, "gap_is_direct": false, "least_direct_gap_eV": 5.65, "density_g_per_cm3": 7.07, "volume_Å3_per_atom": 20.17, "magnetic_order": "none", "formation_energy_with_spin_orbit_eV_per_atom": -3.509, "band_gap_with_spin_orbit_eV": 4.87, "least_direct_gap_with_spin_orbit_eV": 5.24, "dimensions_of_bonding": 3, "is_polar": false, "nearest_neighbours_Å": {"Pb–F": 2.58, "Ra–F": 2.74}, "neighbours": {"Ra": "8 F (6 at 2.74 and 2 at 2.77 Å) [RaF₈ cube]", "Pb": "8 F (4 at 2.58 and 4 at 2.64 Å) [PbF₈ cube]", "F1": "2 Pb at 2.64 Å and 2 Ra at 2.74 Å", "F2": "1 Pb at 2.58 Å and 3 Ra (2 at 2.74 and 1 at 2.77 Å)"}, "lowest_mixture_of_other_formulas": [{"formula": "RaF2", "space_group": "Fm-3m", "share_of_atoms": 0.667, "formation_energy_eV_per_atom": -4.072}, {"formula": "PbF2", "space_group": "Fm-3m", "share_of_atoms": 0.333, "formation_energy_eV_per_atom": -2.557, "structure_is_from": "the Materials Project"}], "energy_above_that_mixture_meV_per_atom": 13}, "structure": {"cell": {"a": 4.418, "b": 6.243, "c": 13.159}, "sites": [["Ra", "4i", 0, 0, 0.3358], ["Pb", "2a", 0, 0, 0], ["F", "4h", 0, 0.2696, 0.5], ["F", "8l", 0, 0.2406, 0.159]], "relaxed_in": "r²SCAN", "before_relaxation": {"source": "a guess, made by putting other elements into another crystal's structure, with its cell estimated from like compounds, by learned potentials and a fit to DFT's volumes", "space_group": "Immm", "cell": {"a": 4.39, "b": 6.211, "c": 13.151}, "sites": [["Ra", "4i", 0, 0, 0.3369], ["Pb", "2a", 0, 0, 0], ["F", "4h", 0, 0.2699, 0.5], ["F", "8l", 0, 0.2393, 0.1604]]}}, "notes_on_the_results": {"notes": ["Through its 8 F, Ra shares edges with 7 Ra and 5 Pb. Through its 8 F, Pb shares edges with 10 Ra and 2 Pb.", "The relaxed crystal is itself among the listed phases, one built by analogy with a form of Ba₂PbF₆.", "No moments survive from a start with parallel spins.", "The band gap is indirect, from the zone-boundary point k = (0.5, 0.5, 0) to the zone-boundary point k = (0, 0.5, 0.5). The least direct gap lies at the zone-boundary point k = (0, 0.5, 0.5). Here k is in the reciprocal axes of the conventional cell."]}, "run_times": {"relaxation_and_ground_state": ["The learned potential PET-MAD, first guess at the structure, which DFT may not use (9 atoms): 16 s on 4 vCPUs (AMD EPYC).", "r²SCAN single point, 2 runs (9 atoms, 48 k-points): 12 s and 24 s (spin-polarised) on 4 vCPUs (Intel Xeon).", "r²SCAN relaxation (9 atoms, 48 k-points, 10 steps): 81 s on 4 vCPUs (Intel Xeon).", "r²SCAN relaxation (9 atoms, 192 k-points, 2 steps): 7 s on 16 vCPUs (Intel Xeon).", "r²SCAN single point with band energies, 2 runs (9 atoms, 48 k-points): 14 s (bands at 18 k-points) and 25 s (bands at 78 k-points) on 4 vCPUs (Intel Xeon).", "r²SCAN+SOC single point with band energies (9 atoms, 48 k-points, bands at 10 k-points): 85 s on 4 vCPUs (Intel Xeon).", "r²SCAN+SOC single point with band energies (9 atoms, 48 k-points, with a search for the band edges over many further k-points): 2.1 min on 16 vCPUs (Intel Xeon).", "Together these used 52 vCPU-minutes."]}}